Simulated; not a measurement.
{"formula": "Ti6AlGe3", "space_group": "Cmcm", "property": "Bader charges", "method": {"name": "r²SCAN, with Bader's analysis of the density", "program": "our DFT code", "known_error": "In our tests on over 100 crystals, our DFT code's and VASP's mean charges of an element differed by 0.01 e in the median, and by about 0.3 e at most, in perchlorates, where our DFT code's match a calculation with all the electrons."}, "notes": ["Sites are numbered by element in the order of the structure's list, and are given only where an element's atoms differ by 0.05 e or more.", "A Bader charge is not an oxidation state: in a salt it's usually smaller, and in an alloy it also counts how the atoms share the space.", "Our own script averages the atoms' charges, and gives any maximum of the density on a bond between two like atoms of a non-metal or metalloid to those atoms.", "Electrons between the atoms, as in an electride, count as an atom's unless the density has a maximum there."], "caution": "The crystal's structure or ground state is in some doubt; see the notes after the results.", "values": {"mean_charges_e": {"Ti": 1.02, "Al": -0.75, "Ge": -1.78}, "charges_of_unlike_sites_e": {"Ti1": 1.05, "Ti2": 1.09, "Ti3": 0.91, "Ge1": -2.08, "Ge2": -1.63}, "mean_basin_volumes_Å3": {"Ti": 12.7, "Al": 18.6, "Ge": 22.5}}, "structure": {"cell": {"a": 9.752, "b": 9.626, "c": 6.912}, "sites": [["Ti", "8e", 0.1746, 0, 0], ["Ti", "8f", 0, 0.3327, 0.0032], ["Ti", "8g", 0.2485, 0.25, 0.25], ["Al", "4c", 0, 0.8692, 0.25], ["Ge", "4c", 0, 0.1277, 0.25], ["Ge", "8g", 0.1314, 0.5013, 0.25]], "relaxed_in": "r²SCAN", "starting_structure": "a calculated one from the Alexandria database"}, "ground_state": {"method": "r²SCAN", "program": "our DFT code", "energy_above_hull_meV_per_atom": 84, "magnetic_order": "antiferromagnetic"}, "notes_on_the_results": {"notes": ["The remaining notes are on the crystal's structure and ground state.", "Only some starts reach its moments, and DFT often gives such a metal moments that the real one lacks, so this one's may not be real."]}, "run_times": {"this_property": ["Our DFT code, r²SCAN single point with Bader charges (20 atoms, 250 k-points, spin-polarised): 3.1 min on 16 vCPUs (Intel Xeon)."]}}